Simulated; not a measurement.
{"formula": "CaNb2O6", "space_group": "Pbcn", "property": "Seebeck coefficient against doping and temperature", "of": {"carriers": "holes"}, "method": {"name": "Boltzmann equation at a constant relaxation time, on HSE06's bands with spin–orbit coupling, as our own script fitted them to its levels and r²SCAN's", "program": "The DFT code and BoltzTraP2 26.3.1"}, "notes": ["BoltzTraP2 interpolated the bands from 80 k-points that symmetry leaves distinct, and misses further points near the edges by about 3 meV.", "Each mass is that of one parabolic band with as many holes and the same conductivity or Seebeck coefficient.", "The values without an axis are for grains of all orientations side by side.", "While one sign of carrier conducts, the coefficient depends on how the relaxation time changes with energy, and not on its length. The second set of values has scattering in proportion to the density of states, which in doped crystals missed measurements by more, nearly always falling short, and sometimes had the wrong sign.", "Doping only moves the Fermi level in the static crystal's bands, which is crude at 10²¹ per cm³. Phonon drag and polarons are left out, and whether the crystal can be so doped or so heated isn't calculated.", "The remaining notes are on the crystal's structure and ground state.", "In a wide-gap oxide of Ti, V, Nb, Ta, Mo or W, the gap in r²SCAN is typically 0 to 15% below the measured edge of absorption, by our tests."], "caution": "Some of these results are doubtful; see the notes after them.", "values": {"net_doping_per_cm3": [1e+18, 1e+19, 1e+20, 1e+21], "seebeck_coefficient_microvolt_per_K": {"300 K": [709, 511, 317, 148], "600 K": [820, 622, 425, 234], "900 K": [872, 674, 476, 280]}, "seebeck_coefficient_with_scattering_by_density_of_states_microvolt_per_K": {"300 K": [624, 426, 231, 62], "600 K": [739, 540, 343, 157], "900 K": [807, 609, 411, 219]}, "seebeck_coefficient_by_axis_microvolt_per_K": {"a": {"300 K": [697, 499, 306, 146], "600 K": [809, 611, 414, 223], "900 K": [855, 656, 458, 262]}, "b": {"300 K": [707, 509, 315, 153], "600 K": [845, 646, 449, 263], "900 K": [907, 708, 510, 316]}, "c": {"300 K": [714, 516, 321, 147], "600 K": [813, 615, 417, 225], "900 K": [859, 661, 463, 266]}}, "conductivity_over_relaxation_time_1e18_per_ohm_m_s": {"300 K": [0.0074, 0.074, 0.72, 5.9], "600 K": [0.0044, 0.044, 0.44, 4.0], "900 K": [0.0033, 0.033, 0.33, 3.1]}, "conductivity_over_relaxation_time_by_axis_1e18_per_ohm_m_s": {"a": {"300 K": [0.0041, 0.041, 0.39, 3.0], "600 K": [0.0023, 0.023, 0.22, 2.0], "900 K": [0.0016, 0.016, 0.16, 1.5]}, "b": {"300 K": [0.0052, 0.052, 0.5, 4.0], "600 K": [0.0033, 0.033, 0.33, 3.1], "900 K": [0.0029, 0.029, 0.28, 2.8]}, "c": {"300 K": [0.013, 0.13, 1.3, 11], "600 K": [0.0077, 0.077, 0.76, 6.9], "900 K": [0.0054, 0.054, 0.54, 5.1]}}, "fermi_level_below_the_valence_band_top_eV": {"300 K": [-0.15, -0.09, -0.03, 0.05], "600 K": [-0.37, -0.26, -0.14, -0.01], "900 K": [-0.62, -0.44, -0.26, -0.08]}, "conductivity_mass_in_electron_masses": {"300 K": [3.8, 3.8, 3.9, 4.8], "600 K": [6.4, 6.4, 6.4, 7.0], "900 K": [8.6, 8.6, 8.6, 9.1]}, "seebeck_mass_in_electron_masses": {"300 K": [5.3, 5.3, 5.4, 6.0], "600 K": [6.3, 6.3, 6.3, 6.4], "900 K": [6.3, 6.3, 6.3, 6.3]}, "highest_power_factor_over_relaxation_time_1e10_W_per_m_K2_s": {"300 K": 13, "600 K": 22, "900 K": 24}, "doping_at_that_power_factor_per_cm3": {"300 K": 1e+21, "600 K": 1e+21, "900 K": 1e+21}, "seebeck_coefficient_at_that_power_factor_microvolt_per_K": {"300 K": 151, "600 K": 234, "900 K": 280}, "gap_of_these_bands_eV": 5.33}, "structure": {"cell": {"a": 15.001, "b": 5.783, "c": 5.218}, "sites": [["Ca", "4c", 0, 0.2224, 0.25], ["Nb", "8d", 0.1651, 0.3137, 0.7008], ["O", "8d", 0.0883, 0.0985, 0.5953], ["O", "8d", 0.0997, 0.4305, 0.9913], ["O", "8d", 0.243, 0.3599, 0.3766]], "relaxed_in": "r²SCAN", "starting_structure": "a measured one from the Crystallography Open Database"}, "ground_state": {"method": "r²SCAN", "program": "dft", "energy_above_hull_meV_per_atom": 0, "magnetic_order": "none"}, "notes_on_the_results": {"notes": ["The bands are r²SCAN's, corrected by a fit to HSE06's own levels at 36 k-points. Near the edges the fit misses a point that is left out of it by about 5 meV, on average.", "The bands have a gap of 5.33 eV, against a gap of 4.22 eV in r²SCAN with spin–orbit coupling.", "Within 0.3 eV of their top, the valence bands have maxima at a point near k = (0, 0, 0.32) (2 valleys), at a point near k = (0.5, 0, 0.31) (2 valleys, 0.04 eV lower), at Γ (one valley, shared by 2 bands, 0.10 eV lower), at the zone-boundary point k = (0.5, 0, 0.5) (one valley, shared by 2 bands, 0.13 eV lower) and further off at other points. Here k is in the reciprocal axes of the conventional cell. Near the valence band's top the fit misses one of HSE06's own levels by 28 meV, so a valley there may be only the fit's, and the holes' masses and coefficients may be well off. Valleys with a barrier of under 15 meV between them count as one.", "The highest power factor is sought among the dopings of 10¹⁷ to 10²¹ per cm³ that give the coefficient the carriers' own sign, and leave the Fermi level within 0.5 eV of the gap. At 600 and 900 K it is still rising at one of those limits."], "on_the_method": {"known_error": "In our only tests with gaps over 1 eV in r²SCAN, on three oxides and TiCoSb, whose gaps reach 2.2 eV, it fell short of all 14 measured coefficients, typically by a third."}}, "run_times": {"this_property": ["r²SCAN+SOC single point with band energies, 5 runs (36 atoms, 24 k-points): from 24 s (bands at 6 k-points) to 83 s (bands at 43 k-points) on 16 vCPUs (AMD EPYC), summing to 4.3 min.", "Gaussian-process model of a hybrid's correction to the bands, 3 runs: 1 to 2 s each on 4 vCPUs (Intel Xeon), summing to 5 s.", "HSE06+SOC single point with band energies, 5 runs (36 atoms, 12 k-points, bands at 6 k-points, light settings): 2.2 to 3.8 min each on 32 vCPUs (AMD EPYC), summing to 16 min.", "BoltzTraP2, band interpolation and Boltzmann transport (36 atoms, 42 bands, 80 irreducible k-points): 6 s on 4 vCPUs (Intel Xeon).", "BoltzTraP2, band interpolation and search for valleys (36 atoms, 42 bands, 80 irreducible k-points): 2 s on 4 vCPUs (Intel Xeon).", "Together these used 9.5 vCPU-hours."]}}